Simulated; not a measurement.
{"formula": "Sc5Mg2Fe2", "space_group": "Cmce", "property": "plasma frequency and Fermi velocity", "method": {"name": "r²SCAN", "program": "The DFT code and BoltzTraP2 26.3.1", "known_error": "In our tests on 28 metals, its plasma frequencies missed the measured ones by 13% in the median and were mostly too high, most of all in the magnets Fe and FeSn, at 1.7 and 2.6 times the measured."}, "notes": ["BoltzTraP2 interpolated the bands from 1670 irreducible k-points. The sums over the Fermi surface are at 300 K, without spin–orbit coupling. The plasma frequency is Drude's, unscreened. All electrons are taken to have one mean free path λ, which isn't calculated. Correlations that make electrons heavier are left out.", "These are the figures of the magnetic order that is given, and can change much with that order.", "The remaining notes are on the crystal's structure and ground state.", "r²SCAN puts the magnetic metals Cr, Fe and Co too low in energy beside many of their compounds, so one that has been made can seem unstable, most of all where that element is among its competing phases.", "r²SCAN can give a metal moments that are too large, or that the real one lacks, and can choose the wrong order."], "caution": "The crystal's structure or ground state is in some doubt; see the notes after the results.", "values": {"plasma_frequency_eV": 2.38, "rms_fermi_velocity_1e5_m_per_s": 2.64, "resistivity_times_mean_free_path_1e-16_ohm_m2": 24.7, "lowest_plasma_frequency_eV": 2.26, "highest_plasma_frequency_eV": 2.6, "resistivity_times_mean_free_path_along_best_axis_1e-16_ohm_m2": 21.9, "resistivity_times_mean_free_path_along_worst_axis_1e-16_ohm_m2": 26.6, "spin_polarisation_of_current_percent": 22}, "structure": {"cell": {"a": 17.073, "b": 6.779, "c": 6.755}, "sites": [["Sc", "4a", 0, 0, 0], ["Sc", "16g", 0.1132, 0.1916, 0.3113], ["Mg", "8d", 0.235, 0, 0], ["Fe", "8f", 0, 0.1116, 0.6102]], "relaxed_in": "r²SCAN", "starting_structure": "a calculated one from the Alexandria database"}, "ground_state": {"method": "r²SCAN", "program": "dft", "energy_above_hull_meV_per_atom": 107, "magnetic_order": "ferromagnetic", "kind_of_order_is_decided_in_this_method": false}, "notes_on_the_results": {"notes": ["The plasma frequency is 2.60 eV along c, 2.28 along b and 2.26 along a, with a root mean square of 2.38.", "The resistivity times λ is 21.9 × 10⁻¹⁶ Ω m² along c, 26.4 along a and 26.6 along b, with a harmonic mean of 24.7.", "The mean plasma frequency is 1.86 eV for the majority spin and 1.49 eV for the minority spin, which add in squares. In these sums the two spins have 0.33 and 0.35 states per eV and atom, with root-mean-square velocities of 2.96 and 2.30 × 10⁵ m/s. With one relaxation time, the current's spin polarisation is 22%, in favour of the majority spin.", "The remaining notes are on the crystal's structure and ground state.", "The magnetic order is undecided, since the lowest states are too close to rank with confidence."]}, "run_times": {"this_property": ["r²SCAN single point with band energies, 13 runs (18 atoms, 240 k-points, spin-polarised): from 44 s (bands at 240 k-points) to 3.7 min (bands at 417 k-points) on 16 vCPUs, summing to 26 min.", "BoltzTraP2, band interpolation and Boltzmann transport, 5 runs (18 atoms): from 5 s (23 bands, 106 irreducible k-points) to 23 s (23 bands, 1,670 irreducible k-points) on 4 vCPUs (AMD EPYC), summing to 50 s.", "Together these used 6.9 vCPU-hours."]}}